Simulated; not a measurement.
{"formula": "Cr2FeGaN", "space_group": "P4/mmm", "property": "relaxed structure and formation energy", "method": {"name": "r²SCAN", "program": "dft", "known_error": "On magnetic metals in our tests, it missed measured formation enthalpies by 0.08 eV per atom and volumes by 2% on average. Its competing phases and elements may have used any of our builds. Put on one zero, their energies agreed within 0.13 meV per atom in nine of ten, but about one magnetic run in fifty ended in another state."}, "notes": ["A learned potential took the relaxation's first steps, and DFT finished it. No distortion of lower symmetry was looked for, except any that an order of spins or orbitals brings, so the crystal may be unstable against one.", "The hull is built from a list of measured and predicted phases of these elements, in the same method. Most of those were relaxed by a learned potential and then loosely by DFT, which in a few left the potential's cell as it was.", "In our tests the cohesive energies of 22 transition metals missed by 0.4 eV per atom on average, and a compound carries its elements' errors in proportion.", "The states at the Fermi level are averaged over about 0.1 eV.", "Our list of phases has no other structure of this formula, so none was compared.", "r²SCAN can give a metal moments that are too large, or that the real one lacks, and can choose the wrong order.", "r²SCAN's large moments on Cr made several metals' volumes over 5% too large in our tests."], "values": {"formation_energy_eV_per_atom": -0.228, "energy_above_hull_meV_per_atom": 186, "cohesive_energy_eV_per_atom": 4.08, "band_gap_eV": 0.0, "states_at_fermi_level_per_eV_per_atom": 0.56, "unenhanced_sommerfeld_coefficient_mJ_per_K2_per_mol_of_atoms": 1.32, "density_g_per_cm3": 6.7, "volume_Å3_per_atom": 12.08, "magnetic_order": "antiferromagnetic", "kind_of_order_is_decided_in_this_method": true, "net_moment_μB_per_formula_unit": 0.0, "dimensions_of_bonding": 3, "is_polar": false, "nearest_neighbours_Å": {"Fe–N": 1.9, "Cr–N": 1.99, "Cr–Ga": 2.75}, "neighbours": {"Cr": "2 N at 1.99 Å (180° apart), 4 Fe at 2.75 Å, 4 Ga at 2.75 Å and 4 Cr at 2.82 Å", "Fe": "2 N at 1.90 Å (180° apart), 8 Cr at 2.75 Å and 4 Ga at 2.82 Å", "Ga": "8 Cr at 2.75 Å and 4 Fe at 2.82 Å [cuboctahedron]", "N": "2 Fe at 1.90 Å and 4 Cr at 1.99 Å [NFe₂Cr₄ octahedron]"}, "shortest_distances_of_other_pairs_Å": {"Fe–Fe": 3.8, "Ga–Ga": 3.8}, "lowest_mixture_of_other_formulas": [{"formula": "CrN", "space_group": "Fm-3m", "share_of_atoms": 0.4, "formation_energy_eV_per_atom": -0.862, "structure_is_from": "the Materials Project"}, {"formula": "Fe3Ga", "space_group": "Pm-3m", "share_of_atoms": 0.267, "formation_energy_eV_per_atom": -0.126, "structure_is_from": "the Materials Project"}, {"formula": "CrGa", "space_group": "P4/mmm", "share_of_atoms": 0.222, "formation_energy_eV_per_atom": -0.126, "structure_is_by_analogy": true}, {"formula": "Cr4Ga", "space_group": "I4/m", "share_of_atoms": 0.111, "formation_energy_eV_per_atom": -0.062, "structure_is_from": "Alexandria"}], "energy_above_that_mixture_meV_per_atom": 186}, "structure": {"cell": {"a": 3.986, "c": 3.802}, "sites": [["Cr", "2e", 0, 0.5, 0.5], ["Fe", "1a", 0, 0, 0], ["Ga", "1c", 0.5, 0.5, 0], ["N", "1b", 0, 0, 0.5]], "relaxed_in": "r²SCAN", "before_relaxation": {"source": "a calculated one from the Alexandria database", "space_group": "P4/mmm", "cell": {"a": 3.818, "c": 3.799}, "sites": [["Cr", "2e", 0, 0.5, 0.5], ["Fe", "1a", 0, 0, 0], ["Ga", "1c", 0.5, 0.5, 0], ["N", "1b", 0, 0, 0.5]]}}, "notes_on_the_results": {"notes": ["The formation energy is relative to antiferromagnetic bcc Cr, ferromagnetic bcc Fe, α-Ga and N₂ molecules.", "In its magnetic order, a distortion strains the crystal by up to 2.2% and shifts atoms by up to 0.10 Å, which is averaged out in the structure that is given. Before that averaging, half of Cr has 2 N at 1.94 and 1.96 Å and half has 2 N at 2.04 Å."]}, "run_times": {"relaxation_and_ground_state": ["The learned potential PET-OMat, first guess at the structure, which DFT may not use (5 atoms): 12 s on 4 vCPUs (Intel Xeon).", "r²SCAN single point, 18 runs: from 5 s (5 atoms, 180 k-points, spin-polarised) to 17 s (5 atoms, 1,400 k-points, spin-polarised) on 4 vCPUs, summing to 2.8 min.", "r²SCAN single point, 4 runs (10 atoms, spin-polarised): from 8 s (6×6×6 k-mesh, light settings) to 53 s (720 k-points) on 16 vCPUs, summing to 85 s.", "r²SCAN relaxation (5 atoms, 686 k-points, spin-polarised, 12 steps): 48 s on 4 vCPUs (Intel Xeon).", "r²SCAN relaxation, 3 runs (spin-polarised): from 13 s (10 atoms, 294 k-points, 8 steps) to 28 s (10 atoms, 7×7×7 k-mesh, 7 steps) on 16 vCPUs, summing to 64 s.", "r²SCAN single point with band energies (10 atoms, 720 k-points, bands at 324 k-points, spin-polarised): 25 s on 16 vCPUs (AMD EPYC).", "Together these used 61 vCPU-minutes."]}}